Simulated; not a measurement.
{"formula": "Zn2TiF8", "space_group": "C2/m", "property": "lattice thermal conductivity", "of": {"temperature_K": 600}, "method": {"name": "the phonons' Boltzmann equation with three-phonon, four-phonon and isotope scattering, and wave-like tunnelling between branches, on forces from r²SCAN", "program": "The DFT code, phono3py 4.13 and FourPhonon 1.3, with our own scripts for the force constants", "known_error": "In our tests near 300 K, some in PBEsol, crystals that were too anharmonic for this method or had imaginary modes came out at 0.3 to 4 times the measured value."}, "notes": ["The crystal is taken as perfectly ordered, and any mixing of its elements on one kind of site, as in a solid solution, would usually lower the conductivity, and greatly if their masses differ widely.", "An element's sites are numbered in the order in which the structure lists them.", "Wavevectors q are in the reciprocal axes of the conventional cell.", "The remaining notes are on the crystal's structure and ground state.", "The gap of a halide in r²SCAN is typically 25 to 35% too narrow, by our tests."], "caution": "Some of these results are doubtful; see the notes after them.", "structure": {"cell": {"a": 9.083, "b": 6.737, "c": 4.235, "beta": 92.5}, "sites": [["Zn", "4i", 0.3784, 0, 0.7343], ["Ti", "2a", 0, 0, 0], ["F", "4i", 0.164, 0, 0.7459], ["F", "4i", 0.4006, 0, 0.2475], ["F", "8j", 0.0971, 0.1995, 0.2355]], "relaxed_in": "r²SCAN", "starting_structure": "a calculated one from the Alexandria database"}, "values": {"conductivity_W_per_m_K": null}, "ground_state": {"method": "r²SCAN", "program": "dft", "energy_above_hull_meV_per_atom": 59, "magnetic_order": "none"}, "notes_on_the_results": {"notes": ["The conductivity isn't settled, since at 600 K the calculated widths of its phonons are on average 13.5% of their frequencies, and we trust this perturbation theory only up to 8%. The fitted force constants give no imaginary phonon.", "The solution itself came to 1.81 W/(m K), as a mean over directions. That and the figures below may be far off, and count as no values. In our tests, crystals that were too anharmonic mostly came out at 0.4 to 0.9 times their measured conductivities, but CuI at 4 times. The force constants were fitted to the forces in 128 randomly displaced supercells, with Born charges found by perturbation theory with r²SCAN.", "By direction, the solution came to 1.69 W/(m K) along a, 2.15 along b and 1.60 along c, and its principal values are 1.48, 1.79 and 2.15. The lowest lies 36° from the normal to a and b.", "The heat capacity is 3.35 MJ/(m³ K). In displacements as large as classical thermal motion's, the cubic forces are 28% of the harmonic ones. The strongest bonds set that figure, which says little of a loosely held atom. Over all the modes, most of which carry little heat, the phonons' widths are on average 13.5% of their frequencies. Four-phonon collisions make 29% of the scattering of those that carry the heat.", "Half of the heat is carried by phonons below 59 cm⁻¹, and nine tenths below 337, in a spectrum that reaches 702 and whose widest gap runs from 415 to 470. Half is carried by free paths of over 4.3 nm, in modes that hold 1.00% of the heat capacity. Half is carried by phonons that are faster than 2.5 km/s, and half by those that live longer than 1.4 ps. These medians follow whichever modes still carry the heat, so more scattering can raise them.", "By frequency, in steps of 100 cm⁻¹ from zero, the shares of the heat are 72, 11, 5, 3, 1 and 5%, with 3% above 600. By branch, counted from the lowest at each wavevector, the first 6 carry 27, 28, 14, 3, 3 and 1%, and the other 27 together 23%.", "These are the 8 modes with the largest shares of the heat on this mesh of 770 wavevectors, each with its number of equivalent wavevectors, its frequency, speed and lifetime, and their joint share: branch 2 at q = (0, 0, 1/11), ×2, 18 cm⁻¹, 2.5 km/s, 33 ps, 2.9%; branch 1 at q = (0, 0, 1/11), ×2, 14 cm⁻¹, 2.7 km/s, 25 ps, 2.7%; branch 2 at q = (0, 1/7, 0), ×2, 18 cm⁻¹, 2.5 km/s, 27 ps, 2.3%; branch 3 at q = (1/5, 0, 0), ×2, 42 cm⁻¹, 5.5 km/s, 4.7 ps, 2.1%; branch 1 at q = (0, 1/7, 1/11), ×4, 21 cm⁻¹, 2.6 km/s, 12 ps, 2.1%; branch 1 at q = (0, 1/7, 0), ×2, 15 cm⁻¹, 2.1 km/s, 31 ps, 1.9%; branch 1 at q = (1/5, 1/7, 0), ×4, 21 cm⁻¹, 2.2 km/s, 14 ps, 1.7%; branch 2 at q = (1/5, 1/7, 0), ×4, 39 cm⁻¹, 3.9 km/s, 4.4 ps, 1.6%. The modes nearest Γ also stand for the longer waves that the mesh misses, so their shares, and those of the lowest frequencies, depend on the mesh. The four-phonon rates are sampled at random, so the lifetime and share of a mode that is scattered mostly that way can be far off.", "It would be 26% higher without four-phonon scattering, the same with one isotope of each element, and the same by relaxation times. Tunnelling between modes gives 41% of it, or 0.74 W/(m K), which is left out of the shares of the heat above. Our own correction for the longest sound waves, which phono3py's mesh samples poorly, gives 7% of the conductivity. In grains of 100 nm, whose walls scatter every phonon, it is 1.68 W/(m K), or 93% as much. That includes 0.74 W/(m K) of tunnelling, which was calculated again with the walls' scattering added to the modes' widths. Of the heat in those grains, tunnelling aside, half is carried below 66 cm⁻¹ and nine tenths below 385, and the lowest three branches carry 66%. With tunnelling, the conductivity within such a grain is 1.57 W/(m K) along a, 2.00 along b and 1.48 along c. Tunnelling isn't calculated again for the mean values without four-phonon scattering and with one isotope of each element, but is held at 0.74 W/(m K).", "By the fitted force constants, the lowest optical mode at Γ is 79 cm⁻¹, moving the atoms mostly along c, with 54% of its kinetic energy on Zn, 33% on F (23% on F3 and 10% on F1) and 13% on Ti; and the lowest mode of the waves that double the cell, at the zone-boundary point q = (1, 0, 0), is 44 cm⁻¹, moving the atoms mostly along c, with 50% of its kinetic energy on Zn, 36% on F (22% on F3) and 14% on Ti. A mode can be low because its atoms are heavy, so these shares needn't show which atom is held most loosely.", "At 600 K its phonons are strongly damped. Heat then also shifts their frequencies, which is left out, and can change the value by a third or more.", "A separate calculation of its harmonic spectrum, by frozen waves, found no imaginary mode at its own wavevectors."]}, "run_times": {"this_property": ["Drawing of randomly displaced supercells: 2 s on 4 vCPUs (AMD EPYC).", "r²SCAN single point, 106 runs: from 9 s (33 atoms, 9 k-points) to 39 s (55 atoms, 6 k-points) on 4 vCPUs (Intel Xeon), summing to 33 min.", "r²SCAN single point, 26 runs (55 atoms): from 6 s (2×2×2 k-mesh) to 14 s (9 k-points) on 16 vCPUs, summing to 3.5 min.", "r²SCAN DFPT permittivity and Born charges with their ground state (11 atoms, 80 k-points, further k-points of its own for the field's response): 10 s on 16 vCPUs (AMD EPYC).", "phono3py and FourPhonon, phonon Boltzmann transport with three-phonon scattering and randomly sampled four-phonon processes, after a fit of force constants to given forces (11 atoms, 770 three-phonon q-points): 6.6 min on 16 vCPUs (AMD EPYC).", "Together these used 4.9 vCPU-hours."]}}